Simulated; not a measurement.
{"formula": "La5S7", "space_group": "C2/m", "property": "relaxed structure and formation energy", "method": {"name": "r²SCAN+rVV10", "program": "dft"}, "notes": ["A learned potential took the relaxation's first steps, and DFT finished it. No distortion of lower symmetry was looked for, except any that an order of spins or orbitals brings, so the crystal may be unstable against one.", "The hull is built from a list of measured and predicted phases of these elements, in the same method. Most of those were relaxed by a learned potential and then loosely by DFT, which in a few left the potential's cell as it was.", "The states at the Fermi level are averaged over about 0.1 eV.", "A label such as La1 counts that element's sites, in the structure's order.", "The formation energy is relative to double hcp La and orthorhombic S₈."], "structure": {"cell": {"a": 13.712, "b": 4.044, "c": 12.016, "beta": 105.53}, "sites": [["La", "2a", 0, 0, 0], ["La", "4i", 0.1119, 0, 0.4209], ["La", "4i", 0.3016, 0, 0.1899], ["S", "2d", 0, 0.5, 0.5], ["S", "4i", 0.045, 0, 0.7851], ["S", "4i", 0.2612, 0, 0.6487], ["S", "4i", 0.3409, 0, 0.9498]], "relaxed_in": "r²SCAN+rVV10", "before_relaxation": {"source": "a calculated one from the Alexandria database", "space_group": "C2/m", "cell": {"a": 13.76, "b": 4.053, "c": 12.054, "beta": 105.35}, "sites": [["La", "2a", 0, 0, 0], ["La", "4i", 0.1116, 0, 0.4208], ["La", "4i", 0.3013, 0, 0.1891], ["S", "2d", 0, 0.5, 0.5], ["S", "4i", 0.0457, 0, 0.7853], ["S", "4i", 0.2614, 0, 0.6482], ["S", "4i", 0.3414, 0, 0.9497]]}}, "values": {"formation_energy_eV_per_atom": -2.488, "energy_above_hull_meV_per_atom": 38, "cohesive_energy_eV_per_atom": 6.04, "band_gap_eV": 0.0, "states_at_fermi_level_per_eV_per_atom": 0.15, "unenhanced_sommerfeld_coefficient_mJ_per_K2_per_mol_of_atoms": 0.35, "density_g_per_cm3": 4.75, "volume_Å3_per_atom": 26.75, "magnetic_order": "none", "dimensions_of_bonding": 3, "is_polar": false, "nearest_neighbours_Å": {"La–S": 2.81}, "neighbours": {"La1 and La2": "6 S at 2.81 to 2.95 Å [LaS₆ octahedron, angles 82 to 98°]", "La3": "7 S at 2.87 to 3.08 Å [1 more S at 3.98 Å]", "S1 and S2": "4 La at 2.81 to 2.87 Å", "S3 and S4": "5 La at 2.92 to 3.08 Å"}, "lowest_mixture_of_other_formulas": [{"formula": "La2S3", "space_group": "Pnma", "share_of_atoms": 0.833, "formation_energy_eV_per_atom": -2.538, "structure_is_from": "the Materials Project"}, {"formula": "LaS", "space_group": "Fm-3m", "share_of_atoms": 0.167, "formation_energy_eV_per_atom": -2.466, "structure_is_from": "the Materials Project"}], "energy_above_that_mixture_meV_per_atom": 38}, "measured": ["Measured on La5S7 (phase not stated): density 4.87 g/cm³ (x-ray)."], "notes_on_the_results": {"notes": ["Through its 6 S, La1 shares edges with 8 La, and corners with 6 La (La–S–La 120 to 157°). Through its 6 S, La2 shares edges with 6 La, and corners with 9 La (La–S–La 110 to 180°). Through its 7 S, La3 shares faces with 2 La, edges with 6 La, and corners with 8 La.", "Learned potentials relaxed some other structures of this formula and put them higher, and DFT didn't calculate them. The nearest is in space group Cmm2, and is estimated to lie about 230 meV per atom higher.", "The relaxed crystal is itself among the listed phases, one built by analogy with a form of Tm₅S₇.", "No lower state came from starting with parallel spins."], "on_the_method": {"known_error": "On compounds with a large volume per atom in our tests, it missed measured formation enthalpies by 0.06 eV per atom and volumes by 1.7% on average. Its competing phases and elements may have used any of our builds. Put on one zero, their energies agreed within 0.13 meV per atom in nine of ten, but about one magnetic run in fifty ended in another state."}}, "run_times": {"relaxation_and_ground_state": ["The learned potential PET-MAD, first guess at the structure, which DFT may not use (12 atoms): 17 s on 4 vCPUs (AMD EPYC).", "r²SCAN+rVV10 single point (12 atoms, 36 k-points, spin-polarised): 17 s on 4 vCPUs (AMD EPYC).", "r²SCAN+rVV10 single point, 4 runs (12 atoms): from 7 s (120 k-points, light settings) to 14 s (288 k-points) on 16 vCPUs (AMD EPYC), summing to 37 s.", "r²SCAN+rVV10 relaxation (12 atoms, 120 k-points, 5 steps): 11 s on 16 vCPUs (AMD EPYC).", "r²SCAN+rVV10 single point with band energies (12 atoms, 150 k-points, bands at 236 k-points): 23 s on 16 vCPUs (AMD EPYC).", "Together these used 21 vCPU-minutes."]}}